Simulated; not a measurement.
{"formula": "BaO", "space_group": "Fm-3m", "property": "the elastic constants, and the bulk, shear and Young's moduli", "method": {"name": "small strains, starting from the crystal as relaxed in BEEF-vdW", "program": "VASP 6.6.1", "run_in": "BEEF-vdW", "as_run": ["VASP strained the relaxed crystal, in BEEF-vdW."], "in_general": "The cell is strained slightly along each independent direction, its atoms are relaxed, and the elastic constants are read from the stresses, in the ground state's own method and magnetic order. The moduli are Hill's means for a dense polycrystal at 0 K. They say how a perfect crystal gives at first, and nothing of when it yields or breaks. Our DFT code, VASP or ABINIT gives the forces and stresses, and our own scripts fit the constants to them. Outside our DFT code they also relax the atoms, and they correct VASP's stress for its cutoff."}, "notes": ["VASP strained the relaxed crystal, in BEEF-vdW."], "values": {"bulk_modulus_in_GPa": 66, "shear_modulus_in_GPa": 36, "Young's_modulus_in_GPa": 91}, "structure": {"cell": {"a": 5.603}, "sites": [["Ba", "4a", 0, 0, 0], ["O", "4b", 0.5, 0.5, 0.5]], "relaxed_in": "BEEF-vdW", "starting_structure": "a measured one from the Crystallography Open Database"}, "notes_on_the_results": {"notes": ["Elastic constants in GPa (atoms relaxed under strains of about 1%): C₁₁ = 113, C₁₂ = 42.8, C₄₄ = 36.1.", "A polycrystal, by Hill's mean: bulk modulus 66.2 GPa, shear modulus 35.7 GPa, Young's modulus 90.8 GPa, Poisson's ratio 0.27."]}, "run_times": {"this_calculation": ["The learned potential PET-OMat, finite-difference Hessian to precondition DFT's relaxation, 2 runs (2 atoms): 1 s each on 4 vCPUs (AMD EPYC).", "VASP, BEEF-vdW relaxation in a fixed cell for the elastic constants, 2 runs (2 atoms, 432 k-points, 1 step): 18 to 21 s each on 16 vCPUs (AMD EPYC).", "Together these used 11 vCPU-minutes."]}}